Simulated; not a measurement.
{"formula": "Bi2Te3", "space_group": "R3m", "property": "second-order optical susceptibility", "method": {"name": "r²SCAN perturbation theory to third order, for the electrons at low frequency with the ions held, on the structure from r²SCAN+rVV10", "program": "The DFT code, with our own scripts for the figures over directions", "known_error": "The error of these figures isn't known, since our tests against measurement counted no such run."}, "notes": ["The response has local fields but no excitons, and keeps r²SCAN's own gap, which is about 0.6 eV on its k-mesh, though a mesh can miss the band edges.", "If spin–orbit coupling, which this response leaves out, makes the real gap narrower than r²SCAN's is without it, the electrons' response is probably larger, and if it closes or inverts the gap these values don't hold.", "Where a cation has a lone pair, as Pb, Bi and Sn can, r²SCAN can greatly overstate the polar distortion, as it did in PbTiO₃ and Sn₂P₂S₆.", "The remaining notes are on the crystal's structure and ground state.", "The ground state's two gaps alone don't show whether spin–orbit coupling has inverted the bands.", "Without spin–orbit coupling, the gap in r²SCAN+rVV10 of a compound of Pb, Bi or Po can be far wider than the real one, as it is in PbTe and Bi₂Te₃.", "With spin–orbit coupling a gap in r²SCAN+rVV10 is usually too narrow, unless the bands are inverted, so it needn't be nearer the real one than the gap without."], "caution": "Some of these results are doubtful; see the notes after them.", "values": {"powder_d_pm_per_V": null, "largest_d_with_pump_and_harmonic_polarised_alike_pm_per_V": null}, "structure": {"cell": {"a": 4.371, "c": 32.132}, "sites": [["Bi", "3a", 0, 0, 0], ["Bi", "3a", 0, 0, 0.13], ["Te", "3a", 0, 0, 0.2799], ["Te", "3a", 0, 0, 0.5169], ["Te", "3a", 0, 0, 0.7318]], "relaxed_in": "r²SCAN+rVV10", "starting_structure": "a calculated one from the Alexandria database"}, "ground_state": {"method": "r²SCAN+rVV10", "program": "dft", "energy_above_hull_meV_per_atom": 10, "magnetic_order": "none"}, "notes_on_the_results": {"notes": ["This run failed a check, so its figures are only in these notes, as calculated, and aren't given as values. In r²SCAN+rVV10 the least direct gap is only 0.58 eV, under our limit of 0.7 eV, below which a response of third order depends strongly on the gap, and may not be converged.", "d = χ⁽²⁾/2 in pm/V, with x along a and z along c: d₃₃ = −117, d₂₂ = −85.3, d₃₁ = −11.0, and symmetry gives the rest.", "Kurtz and Perry's root mean square over orientations, as for a powder, is 79.8 pm/V. With the pump and its harmonic polarised alike, d reaches 117 pm/V, along c.", "The electrons' refractive index at low frequency is 4.567 for light polarised across c and 3.895 along it. Miller's ratio, the powder's d over the cube of the mean susceptibility of 18.0, is 0.014 pm/V. The run bounds its own numerical error at 0.47 pm/V in an entry of d.", "The remaining notes are on the crystal's structure and ground state.", "The crystal lies 10 meV per atom above another structure of this formula, a measured one (COD 9012064) in space group R-3m."]}, "run_times": {"this_property": ["r²SCAN DFPT Raman tensors and χ⁽²⁾ with their ground state (5 atoms, 64 k-points, 392-point k-mesh for the density and further k-points of its own for the field's response): 6.4 min on 16 vCPUs (AMD EPYC)."]}}